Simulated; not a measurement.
{"formula": "Cs5AsS4Br2", "space_group": "Amm2", "property": "Bader charges", "method": {"name": "r²SCAN+rVV10, with Bader's analysis of the density", "program": "our DFT code", "known_error": "In our tests on over 100 crystals, our DFT code's and VASP's mean charges of an element differed by 0.01 e in the median, and by about 0.3 e at most, in perchlorates, where our DFT code's match a calculation with all the electrons."}, "notes": ["A Bader charge is not an oxidation state: in a salt it's usually smaller, and in an alloy it also counts how the atoms share the space.", "Our own script averages the atoms' charges, and gives any maximum of the density on a bond between two like atoms of a non-metal or metalloid to those atoms.", "The remaining notes are on the crystal's structure and ground state.", "The gap in r²SCAN+rVV10 is typically 20 to 30% too narrow, by our tests."], "structure": {"cell": {"a": 10.406, "b": 11.367, "c": 8.25}, "sites": [["Cs", "2a", 0, 0, 0], ["Cs", "8f", 0.2721, 0.1859, 0.4753], ["As", "2b", 0.5, 0, 0.9475], ["S", "4c", 0.3284, 0, 0.0994], ["S", "4e", 0.5, 0.1523, 0.7882], ["Br", "4d", 0, 0.2363, 0.7284]], "relaxed_in": "r²SCAN+rVV10", "starting_structure": "a calculated one from the Alexandria database"}, "values": {"mean_charges_e": {"Cs": 0.82, "As": 1.24, "S": -0.92, "Br": -0.83}, "mean_basin_volumes_Å3": {"Cs": 39.6, "As": 14.7, "S": 38.2, "Br": 44.3}}, "ground_state": {"method": "r²SCAN+rVV10", "program": "our DFT code", "energy_above_hull_meV_per_atom": 86, "magnetic_order": "none"}, "notes_on_the_results": {"notes": ["The basins leave out 7% of the cell, where the density is under 0.001 electrons per bohr³."]}, "run_times": {"this_property": ["Our DFT code, r²SCAN+rVV10 single point with Bader charges (12 atoms, 96 k-points): 62 s on 4 vCPUs (Intel Xeon)."]}}